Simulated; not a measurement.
{"formula": "HfSnSb", "space_group": "P4/nmm", "property": "electric field gradients and quadrupole couplings", "method": {"name": "r²SCAN", "program": "dft", "known_error": "In our tests on 74 crystals, 83 quadrupole couplings of various elements lay typically 10% from the measured ones, and within 25% four times in five, though small ones can be far off."}, "notes": ["The gradients are for atoms at rest. Vzz is the tensor's principal value of largest size. A coupling is the size of eQVzz/h, for the isotope's tabulated quadrupole moment Q (Stone, IAEA, INDC(NDS)-0833, 2021).", "Spin–orbit coupling is left out, which can move the gradients at and beside Hf, Sn and Sb. In our tests it moved some heavy elements' by next to nothing, and Bi's in Bi₂Se₃ by over half.", "The remaining notes are on the crystal's structure and ground state.", "r²SCAN puts grey tin, the reference for Sn, about 0.1 eV per atom too far below white tin, the metal (against the real difference in Mehl et al., arXiv:2010.07168). So a metal's formation energy can be about 0.1 eV too high for each Sn atom, as our fit to measured intermetallics also finds, with a wide scatter. That changes its energy above the hull only where elemental Sn is a competing phase."], "caution": "Some of these results are doubtful; see the notes after them.", "structure": {"origin_choice": 2, "cell": {"a": 4.016, "c": 8.764}, "sites": [["Hf", "2c", 0.25, 0.25, 0.2675], ["Sn", "2a", 0.75, 0.25, 0], ["Sb", "2c", 0.25, 0.25, 0.6156]], "relaxed_in": "r²SCAN", "starting_structure": "a calculated one from the Alexandria database"}, "values": {"sites": {"Hf": {"Vzz_1e21_V_per_m2": -6.37, "asymmetry": 0.0, "isotope": "177Hf", "quadrupole_coupling_size_MHz": 519, "highest_NQR_line_MHz": 111}, "Sn": {"Vzz_1e21_V_per_m2": -19.3, "asymmetry": 0.0}, "Sb": {"Vzz_1e21_V_per_m2": 3.5, "asymmetry": 0.0, "Vzz_axis": "along c (towards a neighbouring Hf)", "isotope": "121Sb", "quadrupole_coupling_size_MHz": 46.0, "highest_NQR_line_MHz": 13.8}}}, "ground_state": {"method": "r²SCAN", "program": "dft", "energy_above_hull_meV_per_atom": 33, "magnetic_order": "none"}, "notes_on_the_results": {"notes": ["At Sb, a coarser mesh of k-points changes the gradient by 14%.", "By Löwdin's projections, Sb's p orbital along the axis of Vzz holds 1.15 electrons, and the two across it 1.18 each on average. These counts move charge from anions to cations, so they compare only between sites with like neighbours, and to about 0.03 electron. In our tests an imbalance of under 0.2 electron followed the gradient poorly.", "At Hf and Sn, a coarser mesh of k-points may change the gradient by up to a quarter, or by 0.04 × 10²¹ V/m² where it is small."]}, "run_times": {"this_property": ["r²SCAN single point with electric field gradients (6 atoms, 2,800 k-points): 13 s on 16 vCPUs (AMD EPYC).", "r²SCAN single point with electric field gradients (6 atoms, 1,210 k-points): 19 s on 4 vCPUs (AMD EPYC).", "r²SCAN single point (6 atoms, 576 k-points): 23 s on 4 vCPUs (AMD EPYC).", "Together these used 6.3 vCPU-minutes."]}}